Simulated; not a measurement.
{"formula": "CaHfF6", "space_group": "Cmme", "property": "orbital make-up of the electronic states", "method": {"name": "r²SCAN, with Löwdin's projections of the states", "program": "our DFT code", "known_error": "In our tests on 61 crystals, our DFT code and VASP agreed within 0.05 eV on a centre and 1 point on a share nine times in ten, but another choice of orbitals often changes a share by 10 to 60% of itself, and typically moves a centre by 0.1 eV, or by 0.3 for an early metal's d and 0.7 for a metal's p."}, "notes": ["Our DFT code projects the states on free atoms' orbitals, made orthogonal by Löwdin's method, and our own script averages over energy, so counts and shares are approximate.", "A shell's centre is the mean energy of the middle 80% of its filled states, over all its element's atoms, and its marks are the means around their 10% and 90% points. Its count includes its share of the bonds, so a formally empty shell has one too.", "What a shell has below the lowest energy that is counted, as in the 2s bands of N, O and F, is left out, so its count can be short.", "Energies are from the valence-band top, and states are counted down to −12 eV. A shell may have gaps between its marks, so its centre is a mean and needn't be a level. Weight in a distant band can pull a mark far out, and the centre too.", "The shares of the highest filled and the lowest empty state are means over any states that are degenerate with them. Those within 0.3 eV can differ, since a flatter band nearby can outweigh that state.", "The rest of the states lies in shells that aren't named, such as most elements' outer s, or in no orbital, as between the atoms. Most metals' empty p shells aren't projected on, so their neighbours' counts and shares take in part of that weight.", "The empty d shell of Ca is projected on for the shares, and not for the counts.", "The d shell of Ca is wide enough to take in part of the neighbours' states, so its weight in the filled states can be too high.", "These states are calculated without spin–orbit coupling, which would split Hf 5d.", "The remaining notes are on the crystal's structure and ground state.", "The gap of a halide in r²SCAN is typically 25 to 35% too narrow, by our tests."], "structure": {"cell": {"a": 7.453, "b": 10.535, "c": 5.16}, "sites": [["Ca", "4g", 0, 0.25, 0.469], ["Hf", "4a", 0.25, 0, 0], ["F", "8m", 0, 0.0834, 0.1585], ["F", "16o", 0.1822, 0.1288, 0.7301]], "relaxed_in": "r²SCAN", "starting_structure": "a calculated one from the Open Quantum Materials Database"}, "values": {"filled_shells": {"Hf 5d": {"electrons_per_atom": 1.4, "centre_eV": -2.96, "lower_mark_eV": -3.8, "upper_mark_eV": -1.4}, "F 2p": {"electrons_per_atom": 5.6, "centre_eV": -1.74, "lower_mark_eV": -3.5, "upper_mark_eV": -0.5}}, "shares_within_0.3_eV_of_the_valence_band_top_percent": {"F 2p": 99}, "shares_within_0.3_eV_of_the_conduction_band_bottom_percent": {"Hf 5d": 78, "F 2p": 13, "Ca 3d": 5, "the rest": 4}, "shares_of_the_highest_filled_state_percent": {"F 2p": 99}, "shares_of_the_lowest_empty_state_percent": {"Hf 5d": 80, "F 2p": 15, "Ca 3d": 1, "the rest": 4}}, "ground_state": {"method": "r²SCAN", "program": "our DFT code", "energy_above_hull_meV_per_atom": 13, "magnetic_order": "none"}, "notes_on_the_results": {"notes": ["The remaining notes are on the crystal's structure and ground state.", "Another structure of this formula, one from our own calculations in space group P4_2/m, lies 7 meV per atom below the crystal."]}, "run_times": {"this_property": ["Our DFT code, r²SCAN single point with density of states, 2 runs (16 atoms, 80 k-points, 891-point k-mesh for the density of states): 17 s each on 16 vCPUs (AMD EPYC).", "Of these, the runs added for the analysis of the shells (methods run: r²SCAN) used 4.5 vCPU-minutes.", "Of these, the runs added for the analysis of the band edges (methods run: r²SCAN) used 4.5 vCPU-minutes.", "A calculation may also rest on runs that weren't added for it."]}}